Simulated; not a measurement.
{"formula": "NaIn(PO4)F", "space_group": "C2/c", "property": "effective masses", "method": {"name": "r²SCAN without spin–orbit coupling or phonons, as the bare bands' conductivity masses, averaged over each edge's carriers at 300 K", "program": "The DFT code and BoltzTraP2 26.3.1", "known_error": "We have no test on bands as narrow as its holes', whose masses depend strongly on the functional, and whose real carriers often hop as small polarons, while in our tests the electrons' masses of 12 semiconductors were 8% off HSE06's."}, "notes": ["A carrier's mass is the harmonic mean over directions.", "The distance to the next band is the least at one k-point, among the states within 0.1 eV of the edge.", "Coordinates of k are in the reciprocal axes of the conventional cell.", "The remaining notes are on the crystal's structure and ground state.", "The gap in r²SCAN is typically 20 to 30% too narrow, by our tests."], "caution": "Some of these results are doubtful; see the notes after them.", "structure": {"cell": {"a": 6.716, "b": 8.675, "c": 7.629, "beta": 115.12}, "sites": [["Na", "4e", 0, 0.3464, 0.25], ["In", "4a", 0, 0, 0], ["P", "4e", 0, 0.6857, 0.25], ["O", "8f", 0.1127, 0.2124, 0.6515], ["O", "8f", 0.1699, 0.4213, 0.9015], ["F", "4e", 0, 0.098, 0.25]], "relaxed_in": "r²SCAN", "starting_structure": "a calculated one from the Open Quantum Materials Database"}, "values": {"electron_mass_mₑ": 0.51, "electron_masses_by_direction_mₑ": {"at 18° from the normal to the ab plane": 0.49, "along b": 0.5, "at 18° from a": 0.55}, "electron_density_of_states_mass_mₑ": 0.5, "effective_density_of_conduction_states_at_300_K_per_cm3": 9e+18, "conduction_bottom_at": "Γ", "distance_to_the_next_conduction_band_eV": 2.36, "hole_mass_mₑ": 4.6, "hole_masses_by_direction_mₑ": {"at 10° from [101]": 2.6, "along b": 4.9, "at 2° from [10−1]": 14}, "hole_density_of_states_mass_mₑ": 7.9, "effective_density_of_valence_states_at_300_K_per_cm3": 5.6e+20, "valence_top_at": "Γ", "distance_to_the_next_valence_band_eV": 0.01}, "ground_state": {"method": "r²SCAN", "program": "dft", "energy_above_hull_meV_per_atom": 0, "magnetic_order": "none"}, "notes_on_the_results": {"notes": ["HSE06 puts the valence top near k = (0.4, 0, −0.44), so the holes' masses may differ from these."]}, "run_times": {"this_property": ["r²SCAN single point with band energies, 5 runs (16 atoms, 48 k-points): from 10 s (bands at 88 k-points) to 31 s (bands at 290 k-points) on 16 vCPUs (Intel Xeon), summing to 98 s.", "r²SCAN single point with band energies (16 atoms, 48 k-points, bands at 1 k-point): 10 s on 4 vCPUs (Intel Xeon).", "BoltzTraP2, band interpolation and Boltzmann transport (16 atoms, 7 bands, 545 irreducible k-points): 8 s on 4 vCPUs (AMD EPYC).", "Together these used 27 vCPU-minutes."]}}